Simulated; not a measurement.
{"formula": "NiAl", "space_group": "Pm-3m", "property": "dilute substitutional solute", "of": {"solute": "Ta"}, "method": {"name": "r²SCAN supercell, relaxed in a fixed cell and corrected for its strain", "program": "dft", "known_error": "In pure non-magnetic metals, plain r²SCAN missed 22 measured heats of solution by 0.13 eV on average and up to 0.5, 32 changes of volume by 0.6 Å³ and up to 3.8, with transition metals' the worst, and 18 bindings with a vacancy by 0.07 eV and up to 0.2, and all three heats at saturation were 0.3 to 0.7 eV too high; no compound was checked."}, "notes": ["One atom of Ta took the place of one of Al or Ni in a supercell of 64 atoms that repeats every 9.9 Å, and the atoms were relaxed in the fixed cell. Each of two unlike sites was calculated.", "No site between the atoms was calculated. Each relaxation kept its starting symmetry, so a lower form with less would have been missed. Zero-point motion and the entropy of vibrations are left out."], "caution": "Some of these results are doubtful; see the notes after them.", "values": {"replaces": "Al", "heat_of_solution_from_its_element_eV": 0.13, "chemical_potential_of_the_replaced_atom_for_that_heat_from_its_element_eV": -1.14, "heat_of_solution_at_saturation_eV": 0.52, "change_of_volume_Å3_per_solute_atom": 7.1, "strongest_binding_with_a_neighbouring_vacancy_that_is_not_rare_at_that_chemical_potential_eV": -0.13, "that_vacancy_is_of": "Ni"}, "structure": {"cell": {"a": 2.863}, "sites": [["Ni", "1a", 0, 0, 0], ["Al", "1b", 0.5, 0.5, 0.5]], "relaxed_in": "r²SCAN", "starting_structure": "a measured one from the Crystallography Open Database"}, "ground_state": {"method": "r²SCAN", "program": "dft", "energy_above_hull_meV_per_atom": 0, "magnetic_order": "none"}, "notes_on_the_results": {"notes": ["Its heat of solution on Al is 0.13 eV, counted from bcc Ta (space group Im-3m). That is for the growth of the host that favours the solute most, with a chemical potential, counted from the element at 0 K, of −1.14 eV for Al, in equilibrium with solid Ni₅Al₃ from the Materials Project. It would be 2.18 eV on Ni, in the growth that favours each. So those differences aren't site preferences. In a growth in which the host is poorest in Al, the Ta prefers the site of Al to that of Ni by 2.68 eV. In a growth in which the host is poorest in Ni, the Ta prefers the site of Al to that of Ni by 1.43 eV. At saturation the heat on Al is 0.52 eV, with chemical potentials, counted from the elements at 0 K, of −0.22 eV for Ta and −0.97 eV for Al, in equilibrium with solid Ni₂TaAl from Alexandria. That heat depends on how stable solid Ni₂TaAl really is, for which only a predicted structure was used. The higher that is, the less dissolves.", "Relaxing moves the nearest atoms: 8 Ni by 0.02 Å outwards on average; 6 Al by 0.03 Å outwards on average. By the cell's stress and the host's bulk modulus, each atom of Ta would swell the crystal by 7.1 Å³, or 60% of a mean atom's volume. For the fixed cell's strain, 0.02 eV has been taken off its energy there. For so large a misfit, larger cells changed the heats by up to 0.2 eV in our tests. The Ta has next to no moment.", "Its binding energy with a vacancy of Ni at 2.48 Å is −0.13 eV, so they repel. There the Ta, which is on Al, moves 0.06 Å towards the empty site. With other neighbours it is 0.08 eV for Al at 2.86 Å. Each is counted from the solute and the vacancy in cells of their own, with every cell corrected for its strain. A lone vacancy takes 0.83 eV on Ni and 1.60 eV on Al, in the growth for which the heat of solution is given. A kind that takes over 0.3 eV more than the cheapest is rare, and its binding doesn't count.", "The remaining notes are on the crystal's structure and ground state.", "Learned potentials relaxed some other structures of this formula and put them higher, and DFT didn't calculate them, so one may still be lower."]}, "run_times": {"this_property": ["Choice of a supercell: 3 s on 16 vCPUs (Intel Xeon).", "r²SCAN single point, 3 runs (2 atoms, 6,912 k-points): 9 to 10 s each on 4 vCPUs (Intel Xeon), summing to 28 s.", "r²SCAN single point, 15 runs: from 23 s (63 atoms, 3×3×3 k-mesh, spin-polarised) to 1.8 min (63 atoms, 6×6×6 k-mesh) on 16 vCPUs, summing to 14 min.", "r²SCAN relaxation in a fixed cell, 13 runs (3×3×3 k-mesh): from 13 s (64 atoms, 4 steps) to 66 s (63 atoms, 4 steps) on 16 vCPUs, summing to 6.0 min.", "Together these used 5.4 vCPU-hours.", "Its runs, timed or not, include those on the perfect crystal, but not any shared ones behind its elements' energies and its competing phases."]}}